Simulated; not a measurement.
{"formula": "K2NaFeH6", "space_group": "C2/c", "property": "band gap", "method": {"name": "HSE06, without phonons or spin–orbit coupling", "program": "dft", "known_error": "In our tests on 44 magnetic insulators of 3d metals, HSE06 missed the measured gap, mostly an edge of absorption, by 0.7 eV on average, and was usually too wide."}, "notes": ["HSE06 can open a false gap in a magnetic chalcogenide, pnictide or intermetallic compound of V, Cr, Fe, Co or Ni that is really a metal, or make a real gap far too wide: in one of our tests three times the measured one.", "Excitations within a partly filled d shell can absorb light far below this gap.", "The remaining notes are on the crystal's structure and ground state.", "r²SCAN can choose the wrong magnetic order, or give one to a crystal that really has none."], "structure": {"cell": {"a": 7.915, "b": 7.913, "c": 7.914, "beta": 90.37}, "sites": [["K", "4e", 0, 0.0006, 0.25], ["K", "4e", 0, 0.5005, 0.25], ["Na", "4c", 0.25, 0.25, 0], ["Fe", "4d", 0.25, 0.25, 0.5], ["H", "8f", 0.0453, 0.2541, 0.504], ["H", "8f", 0.2457, 0.2447, 0.7046], ["H", "8f", 0.2459, 0.4547, 0.4955]], "relaxed_in": "r²SCAN", "starting_structure": "a calculated one from the Open Quantum Materials Database"}, "values": {"band_gap_eV": 3.19, "gap_type": null, "least_direct_gap_eV": null}, "ground_state": {"method": "r²SCAN", "program": "dft", "energy_above_hull_meV_per_atom": 0, "band_gap_eV": 1.37, "magnetic_order": "antiferromagnetic"}, "notes_on_the_results": {"notes": ["Whether the gap is direct is left open, since the calculated cell, of 40 atoms, is nearly 2 copies of a smaller one, whose bands it folds together.", "The remaining notes are on the crystal's structure and ground state.", "The crystal's structure is within 0.1 Å of space group Fm-3m."]}, "run_times": {"this_property": ["HSE06 single point with band energies (40 atoms, 3×3×3 k-mesh, bands at 7 k-points, spin-polarised): 2.2 min on 16 vCPUs (Intel Xeon)."]}}